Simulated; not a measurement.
{"film": "amorphous In–Ga–Zn oxide (In:Ga:Zn = 4:1:1)", "defect": "one added H", "method": "Plane-wave PAW DFT in VASP 6.6.1, with the potentials In_d, Ga_d_GW, Zn, O and H, at 450 eV, in a periodic amorphous cell of about 72 metal atoms, made self-consistent at the one k-point (¼, ¼, ¼). Each run begins with a rough one in PBEsol, which in a charged cell gives a BRMIX warning, as it starts from neutral atoms. Every run is a single point at a structure that r²SCAN relaxed in our DFT code, in a cell that a learned potential had quenched. A defect's structure is a minimum from a search about one site. It needn't be the lowest there, nor its charge the stable one. The cell has one defect for about 100 O, and a uniform background cancels any charge. Its O are matched to the perfect film's by the least movement, which also names any vacant site, and a distance from the defect is from the nearest of that site and its H. r²SCAN and LAK are meta-GGAs, and HSE06 is a screened hybrid. A shift is a core electron's binding energy, as XPS sees it, less its element's mean in the perfect cell. An initial-state shift has no hole, and is that of the depth of r²SCAN's 1s level, for the metals too. A shift with the hole comes from the cost in total energy of taking an electron from one atom's O 1s, In 3d, Ga 2p or Zn 2p shell and out of the cell, while the valence electrons relax, without spin, and the atoms and the other core electrons are held. That cost less the 1s level's depth is set against its mean over eight O, or two atoms of that metal, drawn at random from the perfect cell, and the difference is added to the initial-state shift. A defect's cell is aligned with the perfect one on the levels of the half of the atoms that lie furthest from the defect. The atoms described are any hydroxyl's O, the nearest metal to any H on metal and, where electrons are trapped, the nearby metal or pair of metals whose spheres gain most s electrons in r²SCAN. Beside an H, those must also match the metals that hold the electrons in our DFT code. If that leaves no O or no metal, the most changed one is added, which is that within 4 Å whose 1s level the defect moves most, up or down. In, Ga and Zn count as bonded to O within 2.65, 2.35 and 2.5 Å, and to H within 2.45, 2.2 and 2.25, and H to O within 1.3.", "film's_making": "The film is modelled by 7 cubic, periodic and stoichiometric cells of 174 atoms, with no surface and no hydrogen of their own. A learned potential cooled each from a melt, at 10 K/ps from 1,900 to 700 K, at no pressure. 1 more of this film's cells was dropped for beginning to crystallise. r²SCAN relaxed the cells to zero pressure, though a cube keeps a shear stress of about 1 GPa, and aged them: it put a vacancy (neutral, and +2) or a proton at each O, or a hydride beside each metal atom, relaxed, undid that and relaxed again, and kept any form that was over 0.04 eV lower with no O–O or metal–metal bond. A wider search can still find lower ones. A sputtered or ALD film isn't made so, and its structure may differ.", "known_errors": "An initial-state shift can have the wrong sign beside a defect: in our first 450 or so defects, r²SCAN's hole added 0.4 to 1.0 eV at a hydroxyl, and took 0.3 to 1.0 eV from a metal with trapped electrons, 0.2 ± 0.1 from a hydride's metal and 0.1 ± 0.2 from an O beside a vacancy. Beside a charged defect that was alone, with no free carriers, the shifts would be roughly 0.2 eV higher for each positive charge and lower for each negative one, which can be 100% of them, and that isn't added. The few drawn atoms leave the zero of the shifts with a hole unsure by about 0.04 eV, or 8% of a shift of 0.5 eV. In five defects' cells, a cutoff of 600 eV or four k-points moved r²SCAN's shifts by at most 0.01 eV, or 2% of their mean size. Between gases, such shifts were within about 5% of those of PySCF with all electrons, though each metal had only two or three gases. No larger cell was tried, and no second code has repeated a film.", "lab_check": "Against hydroxyls' measured O 1s shifts in eight crystalline hydroxides and oxyhydroxides, r²SCAN's were 14% (0.16 eV) off on average, mostly too small, which passes our bar of 25%. LAK's and HSE06's were 12% off. In amorphous InGaZnO₄, ZnGa₂O₄ and ZnAl₂O₄, seven separations of O 1s from a metal's line, less the same in that metal's own oxide, were 92% (0.23 eV) off in r²SCAN, which misses that bar, though the sources themselves scatter by 0.1 to 0.3 eV. The shifts of metal–metal bonds in GaSe and InSe had the right sign and were 33% too small, but are too few for a test. No shift at a vacancy or a hydride was checked.", "series": "XPS shifts: added H atoms in amorphous In–Ga–Zn oxide (In:Ga:Zn = 4:1:1)", "cell": {"name": "cell 6, site 86", "atoms_with_no_defect": "In48 Ga12 Zn12 O102", "side_Å": 13.17, "film's_density_g/cm³": 6.37}, "charge": "−1", "hydrogen_is": "a hydroxyl", "atoms_within_4_Å_of_the_defect_or_described_below,_by_their_numbers_in_this_cell,_xyz_in_Å": "H 174: 0.00 0.00 0.00; O 152: 0.41 -0.47 -0.74; O 102: -1.56 1.41 -0.14; Zn 62: 0.13 0.84 -2.20; In 45: 2.27 -1.38 -0.08; O 147: 2.41 0.12 1.58; In 19: -2.09 1.24 1.92; Ga 56: -2.70 0.61 -1.39; O 88: -0.20 1.74 2.57; O 89: 1.09 -2.69 1.14; Ga 52: 1.21 0.60 2.88; O 86: 0.95 2.57 -1.73; O 95: -2.65 -0.76 1.82; Zn 60: -2.70 -1.98 0.20; O 129: -1.68 0.65 -2.93; O 111: 3.39 0.31 -0.94; O 166: -1.41 -3.19 -0.86; O 83: 0.33 -1.05 3.43; O 115: 2.07 2.73 1.17; Ga 53: 3.34 1.61 0.42; Zn 70: -0.20 -2.83 -2.47; Ga 55: -0.31 -3.75 0.59; O 99: -3.51 -0.98 -1.30; O 163: 1.58 0.46 -3.53; Ga 58: 1.48 -1.42 -3.51", "about_this_form": ["In r²SCAN this form's highest filled level lies over the conduction edge or within 0.3 eV of it, so in a larger cell the band may take its electrons.", "Its H is bonded as at charge +1, and metals nearby trap the two further electrons. Except in Ga-rich films with no In, such forms nearly always lie over their site's form at +1 in HSE06, even with the Fermi level at the conduction edge.", "The film doesn't go back once this defect is undone, so its changes include a lasting rearrangement."], "atoms": [{"line": "O 1s of atom 152", "is": "a hydroxyl's O", "neighbours_(and_how_many_O_each_metal_has)": "Zn at 1.98 Å (4 O), In at 2.17 Å (6 O); H at 0.968 Å", "from_the_defect_Å": 0.97, "in_the_perfect_film": "Zn at 1.91 Å (4 O), Zn at 1.91 Å (4 O), In at 2.12 Å (6 O)", "moved_from_there_Å": 0.9, "initial-state_shift_in_r²SCAN_eV": 0.21, "of_which_the_change_from_the_perfect_film_eV": 0.95, "shift_with_the_hole_eV": {"r²SCAN": 0.96, "LAK": 1.07, "HSE06": 0.91}}, {"line": "Ga 2p of atom 58", "is": "a metal with a share of the trapped electrons", "neighbours": "O at 1.86, 1.88 and 2.00 Å; nearest metal Zn at 2.44 Å", "from_the_defect_Å": 4.07, "in_the_perfect_film": "O at 1.84, 1.90, 2.01, 2.03 and 2.03 Å; nearest metal Zn at 2.81 Å", "moved_from_there_Å": 1.83, "s_electrons_gained_in_r²SCAN": 0.15, "initial-state_shift_in_r²SCAN_eV": -0.13, "of_which_the_change_from_the_perfect_film_eV": -0.25, "shift_with_the_hole_eV": {"r²SCAN": -0.85, "LAK": -0.93, "HSE06": -0.99}}, {"line": "Zn 2p of atom 70", "is": "a metal with a share of the trapped electrons", "neighbours": "O at 1.98, 2.04 and 2.05 Å; nearest metal Ga at 2.44 Å", "from_the_defect_Å": 3.76, "in_the_perfect_film": "O at 1.91, 1.94, 2.08 and 2.10 Å; nearest metal In at 3.11 Å", "moved_from_there_Å": 0.31, "s_electrons_gained_in_r²SCAN": 0.08, "initial-state_shift_in_r²SCAN_eV": 0.49, "of_which_the_change_from_the_perfect_film_eV": 0.69, "shift_with_the_hole_eV": {"r²SCAN": -0.37, "LAK": -0.51, "HSE06": -0.51}}], "other_atoms_within_4_Å": {"columns": "the atom (and its neighbours), its distance from the defect in Å, its initial-state shift in r²SCAN, and the change in that from the perfect film, in eV", "rows": ["O 102 (In2Ga) 2.10 0.29 0.21", "Zn 62 (4 O) 2.36 -0.09 0.23", "In 45 (6 O) 2.65 -0.26 0.33", "O 147 (In2Ga2) 2.88 -0.22 -0.06", "In 19 (5 O) 3.10 0.30 0.07", "Ga 56 (4 O) 3.10 0.10 0.20", "O 88 (In2Ga) 3.11 0.25 0.04", "O 89 (In2Ga) 3.12 -0.03 0.15", "Ga 52 (4 O) 3.18 -0.21 -0.01", "O 86 (In3Zn) 3.24 0.09 0.20", "O 95 (In3Zn) 3.30 0.50 -0.03", "Zn 60 (5 O, was 4 O) 3.35 0.41 0.12", "O 129 (InGaZn) 3.44 0.50 0.21", "O 111 (In3Ga) 3.53 -0.33 0.01", "O 166 (InGaZn2) 3.59 0.46 0.19", "O 83 (In3Ga) 3.60 0.27 0.03", "O 115 (In2Ga) 3.62 -0.17 0.07", "Ga 53 (5 O) 3.73 -0.21 0.07", "Ga 55 (4 O) 3.81 0.08 0.14", "O 99 (InGaZn) 3.87 0.23 0.12", "O 163 (InGaZn2) 3.90 0.08 0.16"]}, "initial-state_shifts_in_r²SCAN_of_the_cell's_101_O_other_than_a_hydroxyl's": {"mean_change_from_the_perfect_film_of_the_13_within_4_Å_eV": 0.1, "greatest_eV": {"here": 0.69, "at_the_same_sites_in_the_perfect_film": 0.69}, "number_over_+0.8_eV": {"here": 0, "at_the_same_sites_in_the_perfect_film": 0}}, "rough_addition_to_the_shifts_beside_the_defect_if_it_were_alone,_with_no_background_or_free_carriers,_as_a_point_charge_in_the_film's_calculated_static_permittivity_eV": -0.19, "mean_seconds_for_one_hole_on_16_vCPUs,_with_the_last_two_starting_from_r²SCAN's_orbitals": {"the start in PBEsol": 259, "r²SCAN": 421, "LAK": 598, "HSE06": 2797}, "run_times": ["r²SCAN ground state, with core levels and field gradients, in VASP, 2 runs (174 to 175 atoms): 699 to 996 s each on 16 vCPUs (AMD EPYC).", "single points with a core hole in r²SCAN, then LAK, then HSE06, in VASP, 3 runs (175 atoms): 3,822 to 4,206 s each on 16 vCPUs (Intel Xeon).", "LAK ground state, with core levels and field gradients, in VASP (175 atoms): 1,023 s on 16 vCPUs (AMD EPYC).", "HSE06 ground state, with core levels and field gradients, in VASP (175 atoms): 3,231 s on 16 vCPUs (Intel Xeon)."]}